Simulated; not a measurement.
{"series": "Ti(CH3C(CH2)CH3)CpCl2* (Cp is cyclopentadienyl, C5H5), on the clean faces of conductors", "what_changes": "the face", "about": "These values are gathered from the members' own records, and the series may have further members that aren't given here. A pair of members is compared in the methods that have both. The methods disagree on it if two put it in opposite orders, each by more than any stated margin, and it's otherwise too close to tell if one is within that margin. Signs are counted likewise. A percentage is null where the mean size is within the margin. Agreement between methods doesn't show that they're right.", "quantities": [{"quantity": "the energy of Ti(solid) + 9 CH4(g) + 2 HCl(g) → Ti(CH3C(CH2)CH3)CpCl2* + 12.5 H2(g), in eV", "methods_and_checks": ["Plane-wave PAW DFT. rev-vdW-DF2 made the structures and vibrations, from starts that learned potentials proposed, and r²SCAN+rVV10, optB88-vdW and RPBE are single points on those structures. optB88-vdW is close kin to rev-vdW-DF2, so their agreement shows little, and RPBE has no dispersion, so it binds large fragments too weakly. A star marks what is adsorbed. Each fragment is alone in its cell on a clean face, where a film that grows is crowded and rough. Energies are electronic, with no zero-point energy unless they say so. Against 9 binding energies of H, O and small molecules on Ru, Rh and Ir, derived from measurements, the mean absolute error was 0.33 eV (29% of the mean size) in rev-vdW-DF2, 0.49 (43%) in r²SCAN+rVV10, 0.33 (29%) in optB88-vdW and 0.29 (25%) in RPBE. In rev-vdW-DF2, all of them were too strong. RPBE's error is mostly that of NH₃ and two alkanes, which it binds too weakly or not at all. In rev-vdW-DF2, 7 differences between them of over 0.2 eV (0.61 on average) were 25% off, and 100% had the right sign. So rev-vdW-DF2 missed our pass mark (0.2 eV and 25%, with differences under 50% off and 85% right in sign). Trends between faces are barely tested. No measured case had a halogen, a precursor or a large ligand, or was on Mo or a compound. In all 26 whole reactions that were checked against tabulated enthalpies (of metal halides, carbonyls and RuO₄), all four methods put the way from the gaseous precursor to the film too far uphill, by a mean 1.6 to 1.9 eV a molecule (47% to 57% of the mean size). Their spread doesn't show this error, and how it's shared among the steps is unknown."], "members": [{"member": "Al₃Ti(110)", "note": "In DFT 2 of its 5 starts didn't stay whole, and the lowest of those became TiCpCl2* + CH3C(CH2)CH3*, so this minimum may be a high and short-lived one, whose energy is no guide to how strongly the face binds it.", "rev-vdW-DF2": 4.45, "r²SCAN+rVV10": 5.33, "optB88-vdW": 4.16, "RPBE": 7.99}, {"member": "γ-TiAl(110)", "rev-vdW-DF2": 4.5, "r²SCAN+rVV10": 5.25, "optB88-vdW": 4.13, "RPBE": 7.31}], "agreement": {"margin": 0.05, "all methods but RPBE": {"on_each_member's_sign": {"agree": 2, "disagree": 0}, "on_each_pair's_order": {"agree": 0, "disagree": 0, "too_close_to_tell": 1}}, "all methods": {"on_each_member's_sign": {"agree": 2, "disagree": 0}, "on_each_pair's_order": {"agree": 0, "disagree": 0, "too_close_to_tell": 1}}, "r²SCAN+rVV10 against rev-vdW-DF2": {"on_each_member's_sign": {"agree": 2, "disagree": 0}, "on_each_pair's_order": {"agree": 0, "disagree": 0, "too_close_to_tell": 1}, "mean_difference": 0.815, "mean_absolute_difference_as_percent_of_the_mean_size": 18.2, "mean_absolute_difference_in_changes_between_members_as_percent_of_their_mean_size": null}, "optB88-vdW against rev-vdW-DF2": {"on_each_member's_sign": {"agree": 2, "disagree": 0}, "on_each_pair's_order": {"agree": 0, "disagree": 0, "too_close_to_tell": 1}, "mean_difference": -0.33, "mean_absolute_difference_as_percent_of_the_mean_size": 7.4, "mean_absolute_difference_in_changes_between_members_as_percent_of_their_mean_size": null}, "RPBE against rev-vdW-DF2": {"on_each_member's_sign": {"agree": 2, "disagree": 0}, "on_each_pair's_order": {"agree": 0, "disagree": 0, "too_close_to_tell": 1}, "mean_difference": 3.17, "mean_absolute_difference_as_percent_of_the_mean_size": 70.9, "mean_absolute_difference_in_changes_between_members_as_percent_of_their_mean_size": null}}}]}